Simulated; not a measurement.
{"material": "amorphous AlN", "defect": "interstitial Cl", "method": "These results are calculated by density functional theory, in the hybrid HSE06 unless a key names another functional. The film is modelled by 6 periodic cells, with no surface, which were chosen from 12 for a low energy and a wide gap. First the learned potential PET-MAD-S 1.6 quenched them from the melt at about 100 K/ps, with springs to keep hot anions from pairing. r²SCAN then aged each by keeping whichever of over 100 local disturbances lowered it, and r²SCAN+rVV10 relaxed it to zero stress. Plain r²SCAN then relaxed its atoms once more. Each site is a random hollow of a cell. The film only relaxes about the defect, and isn't melted or annealed with it, so an impurity that was there during growth may be bonded otherwise. The search can move the defect by a bond or more, and to another place at each charge. Our plane-wave PAW DFT code relaxed each charge at fixed volume and spin, first in r²SCAN (500 eV) from distorted starts and from the neighbouring charges' structures, and then in HSE06 (450 eV) from the best of those, at the k-point (¼, ¼, ¼), with Γ too for the band edges. Spin–orbit coupling and zero-point motion are left out. Charged cells have Kumagai and Oba's correction, and vertical levels that of Gake et al., both in our own code, with the film's dielectric constants from perturbation theory in r²SCAN, at Γ in one to three of its cells.", "known_error": "In our tests, mostly on vacancies, H and main-group guests in oxides and nitrides, a site's thermodynamic level in HSE06 moved by 0.05 eV in VASP at the same structures (root mean square), by 0.2 in a cell four times as large, and by 0.2 with 60% more starts, which moved a mean of six sites by 0.1. Most hardly moved, and a few by 1 eV or more. Those starts moved HSE06's vertical levels by 0.4 eV, and formation energies in both HSE06 and r²SCAN by 0.2, apart from two sites in Si₃N₄. Where we compared them, HSE06's gaps of such cells lay from about 1.5 eV under measured ones (SiO₂ and AlN) to about 1 over (Nb₂O₅), so whether a level near an edge is in a real film's gap isn't settled.", "check_against_measurements": "We found no measured level of an identified defect in an amorphous nitride. In HSE06, eleven vertical levels in amorphous oxides were 0.9 eV from measured absorption, photoemission and detrapping energies (root mean square), which misses our bar of 0.6, though an absorption also has the attraction that these leave out. The error in a change was 1.2 eV, against 2.1 for predicting none. HSE06's thermodynamic levels in two silicate glasses failed against redox potentials in melts: under 80% of pairs were in order, and changes were worse than predicting none. A melt compensates each charge and these cells don't, and the errors follow the defect's charge, by about 1 eV for each unit.", "definitions": "A level is the Fermi level at which two relaxed charges are equal in energy, whatever barrier lies between them. A vertical level keeps the atoms of its first charge, and has no attraction between electron and hole. Each method's edges are its own highest filled and lowest empty levels of the same cell with nothing added. They can be tail states, and they and the film's own traps can lie on the miscoordinated atoms that a fast quench leaves. U is the level at which a charge gains an electron less that at which it loses one. It is given only at sites where every carrier is on or beside the defect, so its mean needn't be the difference of the mean levels. A carrier counts as spread if under about half of it lies in a sphere of 15 atoms' volume. So small a cell can't hold a shallow, hydrogen-like state. A state with no unpaired electron is spin-restricted. Each method has its own state of each charge, which is the lowest that it found, except that one with a spread carrier has to be 0.7 eV lower to count, and one with a carrier trapped elsewhere 0.5 eV. Charges that weren't tried can be lower, as the film itself can trap further carriers. A bond is any contact within 0.45 Å of the covalent radii's sum that no third atom bridges at over 80°. Formation energies have the Fermi level at the method's own valence edge, and exchange atoms with Cl₂ molecules. They leave out what the glass itself gained, where undoing the defect shows a gain. An atom's spin or share is that in its Voronoi cell.", "charges_tried": ["+1", "0", "−1"], "site": "3 of 6", "place_angstrom": [5.67, 4.86, 6.27], "the_host_cells_atoms_by_number_of_bonds_in_r2scan": {"Al": {"4": 52, "5": 2}, "N": {"3": 3, "4": 48, "5": 3}}, "structure_before_relaxing_made_from_the_r2scan_host": {"lattice_angstrom": [[10.705, 0.008, -0.05], [0.007, 10.596, -0.036], [-0.052, -0.034, 10.426]], "positions_angstrom": {"Al1": [0.18, 5.6, 6.19], "Al2": [9.74, 8.95, 0.03], "Al3": [0.81, 7.41, 4.49], "Al4": [8.64, 6.79, 5.51], "Al5": [7.85, 10.58, 8.71], "Al6": [9.98, 5.23, 3.28], "Al7": [3.62, 3.82, 0.92], "Al8": [7.0, 4.4, 2.62], "Al9": [1.84, 9.58, 0.05], "Al10": [10.07, 8.92, 7.12], "Al11": [5.59, 8.86, 8.34], "Al12": [6.46, 2.64, 7.84], "Al13": [5.96, 7.33, 3.9], "Al14": [3.19, 8.7, 2.7], "Al15": [0.47, 6.68, 9.17], "Al16": [4.3, 9.15, 5.43], "Al17": [2.91, 1.41, 4.51], "Al18": [7.41, 5.04, 7.98], "Al19": [2.12, 4.31, 3.84], "Al20": [-0.01, 2.29, 3.28], "Al21": [10.33, 1.39, 9.77], "Al22": [5.8, 7.03, 6.64], "Al23": [6.03, 1.78, 0.34], "Al24": [1.86, 9.56, 5.66], "Al25": [9.73, 3.55, 8.34], "Al26": [4.44, 5.4, 8.62], "Al27": [6.27, 4.8, 10.29], "Al28": [8.94, 8.24, 2.96], "Al29": [2.64, 1.92, 9.81], "Al30": [7.32, 9.58, 5.58], "Al31": [3.19, 8.3, 8.06], "Al32": [1.85, 4.06, 8.41], "Al33": [8.57, 0.94, 3.85], "Al34": [0.53, 4.23, 0.77], "Al35": [9.81, 0.95, 6.47], "Al36": [3.13, 6.24, 6.01], "Al37": [1.28, 0.94, 7.89], "Al38": [5.68, 10.45, 3.06], "Al39": [5.76, 1.91, 4.73], "Al40": [8.4, 3.54, 5.39], "Al41": [3.64, 7.24, 0.07], "Al42": [3.62, 3.23, 6.63], "Al43": [4.62, 9.96, 0.2], "Al44": [8.93, 6.2, 0.75], "Al45": [4.25, 5.97, 2.02], "Al46": [0.58, 10.03, 2.76], "Al47": [4.13, 0.78, 7.37], "Al48": [8.62, 3.26, 1.11], "Al49": [0.91, 7.22, 1.64], "Al50": [5.06, 4.71, 4.13], "Al51": [3.23, 1.11, 2.06], "Al52": [6.83, 8.67, 0.51], "Al53": [8.11, 7.39, 8.66], "Al54": [8.48, 0.32, 1.46], "N55": [9.85, 3.17, 10.23], "N56": [0.58, 10.27, 6.71], "N57": [6.72, 3.4, 0.99], "N58": [0.59, 3.99, 2.74], "N59": [9.0, 1.91, 2.27], "N60": [4.45, 5.41, 0.15], "N61": [7.79, 5.81, 9.69], "N62": [6.46, 10.6, 1.27], "N63": [7.19, 8.9, 9.14], "N64": [4.9, 6.19, 5.27], "N65": [6.61, 1.32, 9.07], "N66": [4.46, 1.24, 3.45], "N67": [10.4, 7.02, 3.04], "N68": [0.54, 9.0, 1.15], "N69": [2.75, 3.11, 5.08], "N70": [5.2, 2.13, 6.54], "N71": [2.11, 7.81, 9.44], "N72": [4.82, 8.82, 3.64], "N73": [5.82, 8.92, 6.45], "N74": [8.43, 8.01, 1.15], "N75": [1.66, 8.97, 3.89], "N76": [5.11, 8.23, 0.43], "N77": [7.69, 7.96, 4.39], "N78": [6.9, 0.4, 4.43], "N79": [9.37, 5.09, 5.05], "N80": [5.91, 5.89, 2.78], "N81": [3.18, 10.01, 1.32], "N82": [4.1, 2.0, 0.57], "N83": [2.02, 3.67, 10.25], "N84": [10.42, 1.91, 7.93], "N85": [4.74, 7.16, 8.19], "N86": [9.12, 0.07, 10.19], "N87": [3.3, 0.11, 5.81], "N88": [2.81, 7.11, 1.82], "N89": [0.28, 5.02, 7.99], "N90": [6.64, 3.56, 4.31], "N91": [1.51, 1.14, 3.07], "N92": [8.14, 3.51, 7.27], "N93": [2.87, 8.1, 6.28], "N94": [10.35, 7.49, 5.97], "N95": [7.57, 6.6, 7.03], "N96": [9.39, 10.05, 2.99], "N97": [3.17, 4.89, 7.42], "N98": [8.66, 4.9, 2.04], "N99": [3.66, 4.38, 2.74], "N100": [1.35, 0.59, 9.76], "N101": [5.85, 4.27, 8.54], "N102": [9.58, 2.03, 4.94], "N103": [4.12, 9.98, 8.68], "N104": [2.76, 2.12, 7.95], "N105": [9.89, 8.01, 8.79], "N106": [0.11, 6.04, 0.43], "N107": [8.57, 10.18, 6.89], "N108": [1.65, 5.79, 4.98], "Cl109": [5.67, 4.86, 6.27]}}, "gap_in_hse06_ev": 3.42, "gap_in_r2scan_ev": 2.65, "levels": [{"charges": "+1/0", "above_valence_edge_in_hse06_ev": 1.14, "below_conduction_edge_in_hse06_ev": 2.29, "above_valence_edge_in_r2scan_ev": 0.39}, {"charges": "0/−1", "above_valence_edge_in_hse06_ev": 1.16, "below_conduction_edge_in_hse06_ev": 2.26, "above_valence_edge_in_r2scan_ev": 0.59}], "vertical_levels": [{"from_charge": "+1", "to_charge": "0", "above_valence_edge_in_hse06_ev": 3.39, "below_conduction_edge_in_hse06_ev": 0.03}, {"from_charge": "0", "to_charge": "−1", "above_valence_edge_in_hse06_ev": 2.77, "below_conduction_edge_in_hse06_ev": 0.66}], "u_by_charge_in_hse06_ev": {"0": 0.02}, "states_in_hse06": [{"charge": "+1", "unpaired_electrons": 0, "carriers": "on or beside the defect", "lowest_of_the_charges_tried_at_fermi_levels": "below 1.14 eV", "formation_energy_in_hse06_ev": 0.48, "formation_energy_in_r2scan_ev": 1.09, "correction_included_in_hse06_ev": 0.42, "bonds_of_the_added_Cl": "N at 1.73, Al at 2.55 Å", "new_bonds_between_anions": ["N90–Cl109 at 1.73 Å"], "other_minima": [{"uncorrected_energy_over_this_in_hse06_ev": 0.92, "unpaired_electrons": 2}], "unpaired_electrons_tried_in_either_method": [0, 2], "starts": {"HSE06": 2, "r²SCAN": 24}, "largest_force_ev_per_angstrom": 0.013, "relaxed_positions_of_atoms_that_moved_over_0.15_angstrom": {"Al7": [3.57, 3.85, 0.65], "Al8": [6.81, 4.54, 2.52], "Al11": [5.5, 8.71, 8.72], "Al16": [4.28, 8.81, 5.32], "Al17": [2.84, 1.26, 4.47], "Al22": [5.85, 7.28, 6.66], "Al25": [9.79, 3.57, 8.48], "Al29": [2.64, 1.91, 9.65], "Al39": [5.8, 1.68, 4.85], "Al40": [8.9, 3.54, 5.73], "Al43": [4.53, 10.12, 0.13], "Al47": [4.61, 0.25, 7.13], "Al50": [4.31, 3.21, 3.53], "Al51": [3.1, 1.11, 1.93], "N64": [4.84, 6.85, 5.22], "N66": [4.45, 1.34, 3.33], "N69": [3.0, 3.09, 4.86], "N70": [5.28, 2.0, 6.57], "N72": [4.86, 8.91, 3.5], "N73": [5.72, 9.23, 6.56], "N76": [5.1, 8.37, 0.19], "N79": [9.51, 5.11, 5.12], "N80": [5.89, 6.07, 2.51], "N87": [3.38, 0.02, 5.69], "N90": [6.15, 3.37, 3.96], "N92": [8.24, 3.55, 7.44], "N93": [2.71, 8.07, 6.33], "N97": [3.25, 4.85, 7.27], "N99": [3.4, 4.27, 2.44], "N104": [2.57, 2.27, 7.83], "Cl109": [6.57, 4.47, 5.22]}}, {"charge": "0", "unpaired_electrons": 1, "carriers": "on or beside the defect", "lowest_of_the_charges_tried_at_fermi_levels": "above 1.14 eV and below 1.16 eV", "formation_energy_in_hse06_ev": 1.61, "formation_energy_in_r2scan_ev": 1.48, "bonds_of_the_added_Cl": "Al at 2.37 Å", "atoms_with_most_spin": [{"atom": "N90", "spin": 0.67, "from_the_added_atom_angstrom": 2.3, "bonds": "Al at 1.84, Al at 1.86, Al at 1.88 Å"}, {"atom": "Cl109", "spin": 0.21}], "other_minima": [{"uncorrected_energy_over_this_in_hse06_ev": 0.15, "unpaired_electrons": 1}], "unpaired_electrons_tried_in_either_method": [1], "starts": {"HSE06": 2, "r²SCAN": 21}, "largest_force_ev_per_angstrom": 0.012, "relaxed_positions_of_atoms_that_moved_over_0.15_angstrom": {"Al7": [3.58, 3.84, 0.64], "Al8": [6.8, 4.51, 2.56], "Al11": [5.51, 8.71, 8.72], "Al16": [4.28, 8.8, 5.32], "Al17": [2.84, 1.24, 4.47], "Al22": [5.87, 7.27, 6.66], "Al25": [9.8, 3.57, 8.47], "Al29": [2.65, 1.9, 9.64], "Al39": [5.88, 1.74, 4.86], "Al40": [8.75, 3.59, 5.69], "Al42": [3.68, 3.09, 6.58], "Al43": [4.53, 10.13, 0.12], "Al47": [4.62, 0.25, 7.11], "Al50": [4.33, 3.14, 3.48], "Al51": [3.07, 1.08, 1.92], "N64": [4.83, 6.86, 5.22], "N66": [4.37, 1.26, 3.31], "N69": [3.02, 3.07, 4.84], "N70": [5.3, 2.0, 6.57], "N72": [4.86, 8.9, 3.49], "N73": [5.72, 9.23, 6.57], "N76": [5.1, 8.38, 0.19], "N79": [9.53, 5.12, 5.13], "N80": [5.9, 6.06, 2.5], "N87": [3.37, 0.01, 5.71], "N90": [6.16, 3.14, 3.68], "N92": [8.25, 3.55, 7.47], "N93": [2.7, 8.06, 6.34], "N97": [3.26, 4.84, 7.26], "N99": [3.4, 4.25, 2.43], "N104": [2.58, 2.27, 7.82], "Cl109": [6.64, 4.6, 5.37]}}, {"charge": "−1", "unpaired_electrons": 0, "lowest_of_the_charges_tried_at_fermi_levels": "above 1.16 eV", "formation_energy_in_hse06_ev": 2.78, "formation_energy_in_r2scan_ev": 2.07, "correction_included_in_hse06_ev": -0.08, "bonds_of_the_added_Cl": "Al at 2.18, Al at 2.49, Al at 2.67 Å", "unpaired_electrons_tried_in_either_method": [0], "starts": {"HSE06": 1, "r²SCAN": 13}, "largest_force_ev_per_angstrom": 0.05, "relaxed_positions_of_atoms_that_moved_over_0.15_angstrom": {"Al7": [3.56, 3.84, 0.71], "Al11": [5.51, 8.71, 8.75], "Al16": [4.28, 8.85, 5.33], "Al17": [2.81, 1.21, 4.5], "Al19": [1.94, 4.34, 3.83], "Al22": [5.83, 7.32, 6.68], "Al33": [8.4, 1.34, 3.81], "Al39": [6.07, 1.89, 4.95], "Al40": [8.61, 3.5, 5.41], "Al43": [4.57, 10.12, 0.18], "Al45": [4.23, 5.84, 2.16], "Al47": [4.62, 0.23, 7.12], "Al50": [4.16, 3.22, 3.72], "N59": [9.12, 1.92, 2.17], "N64": [4.79, 6.98, 5.25], "N66": [4.47, 1.44, 3.4], "N69": [2.74, 3.0, 4.92], "N70": [5.25, 1.95, 6.61], "N72": [4.87, 8.95, 3.5], "N73": [5.73, 9.25, 6.59], "N76": [5.13, 8.36, 0.23], "N87": [3.36, -0.02, 5.71], "N90": [7.29, 3.04, 4.12], "N93": [2.67, 8.06, 6.4], "N99": [3.38, 4.25, 2.51], "N102": [9.75, 2.0, 4.94], "N104": [2.54, 2.28, 7.85], "Cl109": [5.23, 4.41, 5.2]}}]}